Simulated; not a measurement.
{"formula": "Pb2PuO5", "space_group": "C2/m", "property": "magnetic ground state among collinear orders", "method": {"name": "r²SCAN", "program": "dft", "known_error": "On compounds of Ce, Yb and the actinides in our tests, it told rightly whether a magnet has a net moment or is an antiferromagnet in 29 of 41, and gave moments to 30 of 43 that have no magnetic order."}, "notes": ["The moments are spins alone, and a site's is that within a sphere whose radius is about 0.4 of its atom's shortest bond.", "A label such as O2 counts that element's sites, in the structure's order.", "The values with spin–orbit coupling rest on a further run, with no atom moved and the spins started along c. All the others leave it out. A small change in an actinide's spin doesn't show that the coupling matters little.", "A partly filled 5f shell has several states in r²SCAN, and a calculation can end in one that is up to 0.1 eV per atom above the lowest, with another gap and another ranking of the magnetic orders.", "The moments on plutonium are the spins alone, without the orbital moment, which opposes the spin and is usually as large or larger. The real moments on plutonium, and their order, may be quite different, or they may vanish.", "r²SCAN puts the filled 5f levels of plutonium too high and the empty ones too low, so the real gap may be much wider than r²SCAN's, as it was by 1.5 to 2 eV in our tests of three dioxides."], "caution": "Some of these results are doubtful; see the notes after them.", "structure": {"cell": {"a": 12.01, "b": 4.266, "c": 5.93, "beta": 117.32}, "sites": [["Pb", "4i", 0.3304, 0, 0.2896], ["Pu", "2a", 0, 0, 0], ["O", "2b", 0, 0.5, 0], ["O", "4i", 0.1285, 0, 0.3389], ["O", "4i", 0.1569, 0, 0.9032]], "relaxed_in": "r²SCAN", "starting_structure": "a calculated one from the Alexandria database"}, "values": {"magnetic_order": "antiferromagnetic", "kind_of_order_is_decided_in_this_method": true, "net_moment_μB_per_formula_unit": 0.0, "site_moments_μB": {"Pu": [1.87, -1.87], "O2": [0.11, -0.11]}, "with_spin_orbit": {"sizes_of_spin_moments_μB": {"Pu": 1.68}}, "without_it_on_the_same_k_points": {"sizes_of_spin_moments_μB": {"Pu": 1.87}}, "list_of_orders": [{"order": "the ground state's order (spins opposed in all of the Pu–Pu pairs at 4.27 Å, none at 5.92 Å and half at 6.37 Å)", "energy_meV_per_magnetic_atom": -14.2}, {"order": "spins opposed in all of the Pu–Pu pairs at 4.27 Å, all at 5.92 Å and half at 6.37 Å", "energy_meV_per_magnetic_atom": -14.2}, {"order": "parallel spins", "energy_meV_per_magnetic_atom": 0}, {"order": "spins opposed in none of the Pu–Pu pairs at 4.27 Å, all at 5.92 Å and none at 6.37 Å", "energy_meV_per_magnetic_atom": 0.5}]}, "ground_state": {"method": "r²SCAN", "program": "dft", "energy_above_hull_meV_per_atom": 52}, "notes_on_the_results": {"notes": ["By their coarse meshes of k-points, the list's energies can be several meV off.", "Spins are opposed in all of the Pu–Pu pairs at 4.27 Å and in none at 5.93 Å. The spins form alternating (110) layers, 4.0 Å apart. The pairs that O bridges at over 140° are Pu–O–Pu at 4.27 Å (180°), all opposed.", "This is the lowest state found from seven collinear starts. The list's distances and energies, per Pu, are from rougher runs with fewer k-points, on the structure relaxed from parallel spins. With the two compared states relaxed and with the full k-points, this state lies 14.3 meV per Pu below parallel spins. The list leaves out further states, from +0.6 up."]}}